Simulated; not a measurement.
{"step": "CF* → C* + F*", "face": "Ir(111)", "about": "Part of a network of reactions for the thermal atomic layer deposition of Ir on itself. The slab was cut from the crystal at rev-vdW-DF2's lattice (a = 3.859 Å), and is 11.1 Å thick, with its lowest 67% of atoms held. In rev-vdW-DF2's tests of this slab with Cl, CO and an adatom, a finer k-mesh than the energies' moved an energy of adsorption by up to 0.02 eV (1.0%), a wider cell (where the site was the same) by 0.05 eV (2.3%), and more held layers by 0.06 eV (2.9%), where the percentages are of those energies' mean size.", "method": "Plane-wave PAW DFT in our DFT code. rev-vdW-DF2 made the structures and vibrations, from starts that learned potentials proposed, and r²SCAN+rVV10, optB88-vdW and RPBE are single points on those structures. optB88-vdW is close kin to rev-vdW-DF2, so their agreement shows little, and RPBE has no dispersion, so it binds large fragments too weakly. A star marks what is adsorbed. Each fragment is alone in its cell on a clean face, where a film that grows is crowded and rough. Energies are electronic, with no zero-point energy unless they say so. The slab is Ir96, with its lowest 64 atoms held, in a cell of 1.03 nm² by 27.5 Å, with a dipole correction. Its k-mesh is 2×2 shifted for structures and 3×3 shifted for energies, which are extrapolated from a Gaussian smearing of 0.2 eV. Each energy had a search for lower electronic states. rev-vdW-DF2's also tested for a magnet, and the other methods have spin only where it found one. Wavenumbers are with the slab held still, so by the reduced mass the stretch of a bond to one of its atoms is too low, by up to about half where that atom is much the lighter. Reactants and products are each at their lowest found, and apart, from runs that aren't among those timed here. Atoms count as bonded within 1.22 times the sum of their covalent radii plus 0.1 Å, and hollows of different stacking aren't told apart.", "search": "The learned potential PET-MAD began 18 scans and 40 guesses with the bonds half made, and refined the lowest, which it also tried at 24 other places. Another learned potential climbed from 32 copies of the lowest tops. DFT tried 2 of the lowest paths, and a lower one may exist. Moves between sites and conformers are taken to be faster than the step. One calculator jumped between all these structures, which is the likely cause of any warning on its trajectory's energy.", "known_errors": ["Against 15 barriers of small molecules on Ru, Rh, Ir and NiAl, derived from measurements (three are those of functionals that match molecular beams, one of them RPBE), the mean absolute error was 0.41 eV (46% of the mean size) in rev-vdW-DF2, 0.50 (55%) in r²SCAN+rVV10, 0.35 (39%) in optB88-vdW and 0.16 (18%) in RPBE. On average rev-vdW-DF2 put the 7 from the gas 0.56 eV (77%) too low, the 5 splittings on the surface 0.29 eV (31%) too low and the 3 recombinations 0.28 eV (22%) too high. In rev-vdW-DF2, 29 differences between them of over 0.2 eV (0.87 on average) were 58% off, and 86% had the right sign. So rev-vdW-DF2 missed our pass mark (0.2 eV and 25%, with differences under 50% off and 85% right in sign). RPBE met it. Trends between faces are barely tested. No measured case had a halogen, a precursor or a large ligand, or was on Mo or a silicide.", "A random 162 steps were searched again on PET-MAD alone, about three times as hard and from another seed. In rev-vdW-DF2 its top was over 0.1 eV lower (about 14% of a typical barrier) in 24, and that much higher in 11. Only 10 of the lower ones were converged saddles that lead to the products, and those were at most 0.5 eV lower.", "As a test of the program alone, VASP made r²SCAN+rVV10 single points on the same structures for 1099 steps of smaller fragments without spin. Its barriers differed from our DFT code's by a mean 0.004 eV (0.6% of their mean size), and by at most 0.03."], "outcome": "The top is a saddle that was converged on DFT's forces, with a negative curvature along its mode. DFT relaxations from its two sides gave the structures before and after it. Those could stop at 0.05 eV/Å, so either may be a shelf and no true minimum.", "top_above_the_reactants_eV": {"rev-vdW-DF2": 1.57, "r²SCAN+rVV10": 1.59, "optB88-vdW": 1.55, "RPBE": 1.65, "range": "0.10 eV, 6% of their mean size (0.04 eV without RPBE)"}, "reaction_energy_eV": {"rev-vdW-DF2": 0.6, "r²SCAN+rVV10": 0.49, "optB88-vdW": 0.56, "RPBE": 0.67, "range": "0.18 eV, 31% of their mean size (0.11 eV without RPBE)", "signs": "agree"}, "rates": {"about": "By transition-state theory, at kT/h over the highest in free energy of the top and the two sides, with no tunnelling, diffusion or count of equivalent paths. Where two fragments meet, a constant is per site, and is to be multiplied by both coverages. The adsorbate's atoms vibrate harmonically on a rigid slab, with imaginary modes and those under 50 cm⁻¹ raised to that, which understates the entropy of what is loosely bound.", "°C": [200, 300, 400], "forward": {"rev-vdW-DF2_zero_point_change_to_the_top_eV": -0.05, "rev-vdW-DF2_prefactor_over_the_top_at_300_°C_per_s": "7.8e+12", "log10_rate_constant_per_s": {"rev-vdW-DF2": [-3.4, -0.5, 1.5], "r²SCAN+rVV10": [-3.5, -0.6, 1.4], "optB88-vdW": [-3.2, -0.3, 1.7], "RPBE": [-4.2, -1.2, 0.9], "range": [1.0, 0.9, 0.8], "range_without_RPBE": [0.3, 0.3, 0.3]}}, "backward": {"rev-vdW-DF2_zero_point_change_to_the_top_eV": -0.02, "rev-vdW-DF2_prefactor_over_the_top_at_300_°C_per_s": "3.6e+12", "log10_rate_constant_per_s": {"rev-vdW-DF2": [2.4, 4.2, 5.5], "r²SCAN+rVV10": [1.1, 3.1, 4.6], "optB88-vdW": [2.2, 4.0, 5.3], "RPBE": [2.3, 4.1, 5.4], "range": [1.3, 1.1, 0.9], "range_without_RPBE": [1.3, 1.1, 0.9]}}}, "in_rev-vdW-DF2": {"apart": {"CF*": "C to 3 Ir", "C*": "C to 3 Ir", "F*": "F to 1 Ir"}, "along_the_path": {"before": {"eV_against_the_top_on_the_structures_mesh": -1.56, "parting_C1–F2_Å": 1.33, "bonded": "C to 3 Ir"}, "top": {"eV_against_the_top_on_the_structures_mesh": 0.0, "parting_C1–F2_Å": 1.87, "bonded": "C to 3 Ir; F to 1 Ir"}, "after": {"eV_against_the_top_on_the_structures_mesh": -0.92, "parting_C1–F2_Å": 4.33, "bonded": "C to 3 Ir; F to 1 Ir"}}, "at_the_top": {"bonds_to_the_slab_Å": {"C1–Ir(s)": [1.91, 1.91, 2.03], "F2–Ir(s)": [2.17]}, "bader_charge_e": -0.76, "bader_charges_e": {"C1": -0.25, "F2": -0.51}, "work_function_eV": {"clean": 5.75, "with_it": 6.07}, "d_band_centre_of_the_bonded_atoms_when_clean_eV": -2.13, "largest_move_of_a_slab_atom_Å": 0.13, "wavenumbers_cm-1": "224i 116 321 437 557 606", "structure_Å": "C1 0.00 0.00 1.08; F2 0.00 1.48 2.23; Ir(s) -1.46 -0.72 0.07; Ir(s) 1.45 -0.73 0.08; Ir(s) -0.01 1.77 0.08"}}, "run_times": ["a search for a fragment's poses with the learned potential PET-MAD (98 atoms): 159 s on 16 vCPUs (AMD EPYC).", "a search for a step's saddles with the learned potential PET-MAD (98 atoms): 570 s on 16 vCPUs (AMD EPYC).", "rev-vdW-DF2 search for a saddle and its ends in our DFT code, with the learned potential PET-MAD choosing the steps (98 atoms): 1,393 s on 16 vCPUs (Intel Xeon).", "rev-vdW-DF2 relaxation of a slab in our DFT code (96 atoms): 58 s on 16 vCPUs (AMD EPYC).", "rev-vdW-DF2 single point on a slab in our DFT code, with a search for lower electronic states, 3 runs (96 to 98 atoms): 30 to 631 s each on 16 vCPUs (AMD EPYC).", "r²SCAN+rVV10 single point on a slab in our DFT code, with a search for lower electronic states, 2 runs (96 to 98 atoms): 206 to 310 s each on 16 vCPUs (AMD EPYC).", "optB88-vdW single point on a slab in our DFT code, with a search for lower electronic states, 2 runs (96 to 98 atoms): 52 to 78 s each on 16 vCPUs (AMD EPYC).", "RPBE single point on a slab in our DFT code, with a search for lower electronic states, 2 runs (96 to 98 atoms): 39 to 45 s each on 16 vCPUs (AMD EPYC).", "searches for saddles and their ends with a learned potential, and not DFT (98 atoms): 14 s on one shared H100.", "rev-vdW-DF2 force constants of an adsorbate by finite differences in our DFT code (98 atoms): 322 s on 16 vCPUs (AMD EPYC)."]}